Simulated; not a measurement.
{"material": "amorphous Hf₇₉Al₁₃Zr₈ oxynitride with 29% N", "family": "amorphous high-κ oxides", "design": {"base": "Hf", "second": "Zr", "second_percent": 8, "third": "Al", "third_percent": 13, "fourth": null, "fourth_percent": 0, "nitrogen": 29}, "nominal_atomic_percent": {"Al": 4.83, "Hf": 29.37, "N": 18.22, "O": 44.61, "Zr": 2.97}, "method": "One cell of this glass, which learned potentials quenched from the melt and DFT then relaxed. One cell's values scatter about the glass's. Springs kept the hot anions from pairing. So fast a quench leaves more disorder than a real glass has, and the composition may really crystallise or unmix. VASP then calculated the cells in r²SCAN+rVV10 at one k-point, without spin. A cell counts as relaxed if no force is over 0.15 eV/Å. A learned potential proposes how the ions follow a strain or a field, and directions in which it slides are pinned. That can leave one cell's modulus a fifth too high. The moduli are Voigt's averages, an upper bound. Neighbours are counted within 1.32 times the cation's usual distance to its three nearest anions, and their means are over the cations. The mean bond length averages each kind of bond's median. The formation energy is from the elements' crystals and molecules, whose runs had their own cutoff and k-meshes, with no correction. The electrons' responses are plain r²SCAN's. The spectrum is of independent electrons on a finer mesh, with the empty bands raised by HSE06's shift. Tauc's line is fitted where α is 30,000 to 200,000 per cm, and no gap is given where it ends well below the cells' lowest transitions. The index is at 633 nm, from ε∞ in a finite field, with that spectrum's dispersion.", "check_against_measurements": {"summary": "Against measurements on dense films and bulk glasses of oxides and oxynitrides, this method's mean error, and its root-mean-square error in a change, were: density 1% low and 5% (45 cases); Young's modulus 18% low and 21% (29 cases); index 1% high and 3% (34 cases); dielectric constant κ 3% low and 37% (76 cases); Tauc gap 13% low and 23% (31 cases, and 1 with no value). Over amorphous materials of all sorts, they were 1% high and 2% for 50 bond lengths, and 1% high and 13% for 53 coordination numbers. No formation energy or thermal conductivity was compared.", "properties": {"density": {"bar": "met", "least_change_taken_as_resolved": "12%"}, "Young's modulus": {"bar": "missed, with an error in a change of 21% (23% among films), against a bar of 11% and 64% for predicting no change", "least_change_taken_as_resolved": "26%"}, "refractive index": {"bar": "missed, with an error in a change of 4.1% among films, against a bar of 3.5% and 19% for predicting no change", "least_change_taken_as_resolved": "7%"}, "dielectric constant κ": {"bar": "missed, with an error in a change of 37% (45% among films), against a bar of 15% and 90% for predicting no change", "least_change_taken_as_resolved": "57%"}, "Tauc gap": {"bar": "missed, with an error in a change of 23%, against a bar of 9% and 39% for predicting no change", "least_change_taken_as_resolved": "26%"}, "mean bond length": {"bar": "missed, with an error in a change of 2.7% among films, against a bar of 2% and 22% for predicting no change", "least_change_taken_as_resolved": "4%"}, "mean coordination number": {"bar": "missed, with an error in a change of 13% (15% among films), against a bar of 10% and 69% for predicting no change", "least_change_taken_as_resolved": "17%"}}}, "atoms_in_the_cell": {"Al": 5, "Hf": 31, "N": 19, "O": 47, "Zr": 3}, "density_g_per_cm3": 9.21, "youngs_modulus_gpa": 167.79, "mean_coordination": 6.128, "mean_bond_length_angstrom": 2.113, "formation_energy_ev_per_atom": -3.07, "static_dielectric_constant": 26.612, "refractive_index": 2.337, "tauc_gap_ev": 3.588, "bulk_modulus_gpa": 162.6, "shear_modulus_gpa": 63.173, "electronic_dielectric_constant": 5.19, "hse06_gap_between_levels_at_gamma_ev": 3.823, "failures": [], "structure_from_the_learned_potential": {"cubic_cell_side_angstrom": 10.85, "positions_angstrom": {"Al": [[6.043, 3.973, 2.295], [2.783, 5.422, 9.036], [1.395, 3.986, 2.655], [3.06, 0.049, 10.651], [1.373, 9.991, 8.333]], "Hf": [[9.125, 0.816, 6.883], [0.949, 6.504, 0.617], [9.353, 3.971, 1.354], [9.841, 8.649, 1.279], [5.993, 10.69, 9.412], [0.628, 3.663, 6.195], [6.097, 0.986, 5.078], [2.544, 8.839, 2.843], [8.008, 9.441, 4.21], [8.185, 2.911, 9.456], [4.059, 8.05, 9.612], [0.424, 6.431, 3.638], [2.414, 6.935, 6.217], [4.928, 2.786, 10.483], [3.308, 10.044, 6.115], [4.114, 3.676, 4.685], [10.499, 0.799, 0.655], [10.01, 1.132, 3.893], [6.177, 8.711, 1.381], [1.743, 2.91, 10.165], [3.33, 2.136, 7.567], [7.465, 0.905, 1.827], [9.161, 8.709, 9.167], [5.632, 5.007, 7.461], [10.504, 8.764, 6.207], [6.678, 8.477, 7.098], [4.024, 6.078, 1.271], [2.895, 1.19, 2.75], [8.218, 6.445, 2.783], [7.24, 6.207, 10.436], [8.161, 3.382, 4.978]], "N": [[7.521, 7.231, 8.637], [8.645, 5.376, 4.503], [7.476, 4.902, 1.561], [8.873, 2.066, 0.371], [0.823, 4.536, 4.329], [10.222, 5.76, 1.929], [2.827, 6.645, 10.501], [7.863, 1.0, 3.955], [1.805, 8.756, 6.947], [8.435, 8.283, 5.958], [5.445, 7.087, 0.079], [10.014, 2.31, 5.655], [6.728, 7.736, 3.42], [10.361, 7.319, 10.295], [0.946, 8.118, 1.926], [9.93, 9.996, 10.599], [3.524, 3.692, 9.259], [7.986, 7.767, 0.859], [9.873, 10.416, 5.187]], "O": [[6.376, 4.423, 9.36], [7.048, 10.402, 0.269], [1.356, 2.792, 8.166], [4.876, 5.236, 3.201], [4.135, 0.98, 9.39], [3.974, 5.497, 5.643], [9.201, 2.973, 3.076], [6.418, 9.903, 5.509], [9.392, 10.637, 2.214], [2.125, 5.51, 2.053], [9.48, 1.933, 8.445], [9.057, 4.7, 10.022], [10.423, 10.021, 7.922], [2.541, 2.866, 5.815], [6.492, 1.81, 9.51], [0.627, 3.22, 1.152], [4.808, 4.321, 0.922], [0.271, 6.973, 5.557], [6.389, 10.243, 2.73], [1.323, 0.901, 10.304], [1.082, 4.86, 10.006], [4.169, 8.237, 5.692], [5.064, 9.241, 8.18], [6.24, 3.37, 4.142], [2.888, 3.187, 3.075], [4.445, 1.525, 4.021], [7.389, 1.746, 6.46], [9.483, 8.08, 3.349], [7.437, 4.412, 6.746], [4.578, 0.698, 6.58], [3.299, 1.91, 0.699], [6.093, 2.312, 1.5], [0.825, 1.087, 2.66], [2.192, 0.402, 7.398], [2.895, 10.382, 1.55], [1.626, 5.625, 7.629], [7.654, 10.1, 8.236], [4.27, 7.87, 2.414], [6.291, 6.623, 6.185], [2.455, 9.486, 9.643], [2.634, 10.36, 4.226], [4.723, 9.681, 10.776], [4.893, 3.317, 6.691], [9.979, 4.786, 7.128], [2.33, 7.263, 4.177], [10.048, 7.422, 7.757], [4.115, 6.424, 8.177]], "Zr": [[8.568, 6.188, 6.334], [10.512, 5.759, 8.823], [5.111, 6.96, 4.373]]}}, "structure_relaxed_by_dft": {"cubic_cell_side_angstrom": 10.786, "positions_angstrom": {"Al": [[6.003, 4.002, 2.312], [2.733, 5.325, 8.984], [1.473, 3.534, 2.673], [2.87, 10.764, 10.655], [1.418, 9.907, 8.199]], "Hf": [[9.336, 0.818, 6.77], [0.865, 6.477, 0.606], [9.21, 3.941, 1.179], [9.73, 8.729, 1.169], [5.786, 10.654, 9.296], [0.743, 3.638, 6.248], [6.18, 1.236, 5.528], [2.5, 8.781, 2.873], [7.843, 9.503, 4.248], [7.93, 2.894, 9.02], [3.928, 7.966, 9.562], [0.576, 6.096, 3.563], [2.499, 6.859, 6.207], [4.833, 2.729, 10.539], [3.592, 9.979, 6.214], [4.211, 3.658, 4.723], [9.974, 0.894, 10.606], [10.097, 1.147, 3.756], [6.107, 8.747, 1.309], [1.706, 2.826, 10.187], [3.389, 2.146, 7.624], [7.458, 1.043, 1.879], [8.937, 8.49, 8.918], [5.639, 5.044, 7.361], [10.54, 8.71, 6.071], [6.423, 8.404, 6.951], [3.924, 6.029, 1.276], [3.144, 1.167, 2.92], [8.191, 6.507, 2.722], [7.077, 6.123, 10.367], [8.297, 3.505, 4.893]], "N": [[7.368, 6.974, 8.419], [8.736, 5.441, 4.436], [7.404, 4.952, 1.543], [8.388, 2.222, 0.198], [0.898, 4.294, 4.291], [10.092, 5.754, 1.903], [2.747, 6.536, 10.441], [7.856, 0.938, 4.276], [1.915, 8.685, 6.875], [8.356, 8.39, 6.004], [5.34, 7.048, 0.055], [10.038, 2.324, 5.606], [6.623, 7.737, 3.372], [10.239, 7.237, 10.145], [0.909, 8.091, 1.895], [9.542, 9.854, 10.289], [3.497, 3.641, 9.239], [7.889, 7.768, 0.723], [10.045, 10.368, 5.024]], "O": [[6.304, 4.384, 9.243], [6.832, 10.556, 0.287], [1.34, 2.698, 8.146], [4.867, 5.199, 3.192], [3.914, 0.962, 9.505], [4.08, 5.416, 5.724], [8.947, 2.818, 2.914], [6.115, 9.953, 5.533], [9.536, 0.205, 1.9], [2.008, 5.293, 2.014], [9.568, 1.66, 8.663], [8.943, 4.593, 9.837], [10.422, 9.947, 7.771], [2.649, 2.917, 5.891], [6.252, 1.83, 9.361], [0.47, 3.12, 1.116], [4.857, 4.377, 0.869], [0.43, 6.967, 5.363], [6.534, 10.197, 2.696], [1.213, 0.828, 10.25], [1.044, 4.774, 9.939], [4.293, 8.095, 5.804], [4.813, 9.151, 8.079], [6.319, 3.406, 4.197], [3.194, 3.196, 3.055], [4.501, 1.486, 4.418], [7.574, 1.783, 6.968], [9.198, 8.372, 3.138], [7.456, 4.38, 6.683], [4.807, 0.685, 7.052], [3.144, 2.015, 0.797], [5.88, 2.283, 1.7], [1.22, 1.64, 3.174], [2.298, 0.385, 7.314], [2.844, 10.375, 1.631], [1.62, 5.484, 7.521], [7.368, 9.812, 8.275], [4.214, 7.878, 2.317], [6.329, 6.55, 6.006], [2.302, 9.367, 9.631], [2.845, 10.225, 4.284], [4.604, 9.587, 10.702], [5.07, 3.19, 6.668], [9.907, 4.713, 7.023], [2.582, 7.08, 4.12], [10.004, 7.284, 7.579], [4.027, 6.376, 8.109]], "Zr": [[8.505, 6.233, 6.331], [10.423, 5.642, 8.756], [5.018, 6.941, 4.257]]}}, "run_times": ["melt and quench on the learned potential PET-MAD-S 1.6 (with VASP's single points, to correct its pressure), 6 runs (97 to 105 atoms): 6,064 to 9,995 s each on 4 vCPUs (AMD EPYC).", "r²SCAN+rVV10 relaxation in VASP, 6 runs (97 to 105 atoms): 287 to 5,844 s each on 16 vCPUs (AMD EPYC, Intel Xeon).", "r²SCAN response to a field in VASP, 4 runs (102 to 105 atoms): 1,076 to 2,363 s each on 16 vCPUs (AMD EPYC, Intel Xeon).", "r²SCAN+rVV10 force constants in VASP, 4 runs (102 to 105 atoms): 569 to 1,011 s each on 16 vCPUs (AMD EPYC, Intel Xeon).", "r²SCAN+rVV10 elastic constants in VASP, 6 runs (97 to 105 atoms): 677 to 1,473 s each on 16 vCPUs (AMD EPYC, Intel Xeon).", "HSE06 levels in VASP, 4 runs (102 to 105 atoms): 155 to 333 s each on 16 vCPUs (AMD EPYC).", "r²SCAN optical spectrum in VASP, 4 runs (102 to 105 atoms): 485 to 986 s each on 16 vCPUs (AMD EPYC, Intel Xeon)."]}